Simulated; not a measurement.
{"formula": "Y3Ru2Pt", "space_group": "P4/mmm", "property": "Mössbauer parameters", "of": {"nucleus": "99Ru"}, "method": {"name": "r²SCAN", "program": "dft", "known_error": "In our tests its isomer shifts missed 11 measured ones by 0.06 mm/s on average, of a range of 1.9."}, "notes": ["The parameters are for atoms at rest. Velocities are for the γ ray of 89.4 keV. The coupling is eQVzz, for the excited level's tabulated quadrupole moment Q of +231 mb (Stone, IAEA, INDC(NDS)-0833, 2021).", "The isomer shift is against Ru metal, from the density at the nucleus by a straight line that is fitted to the measured shifts of 11 sites. Four of those are complex ions, which we calculated in salts of our own choice. We haven't compared this nucleus's calculated couplings with measured ones.", "Spin–orbit coupling is left out, which can move the gradients at and beside Pt. In our tests it moved some heavy elements' by next to nothing, and Bi's in Bi₂Se₃ by over half."], "caution": "Some of these results are doubtful; see the notes after them.", "structure": {"cell": {"a": 3.444, "c": 10.115}, "sites": [["Y", "1a", 0, 0, 0], ["Y", "2g", 0, 0, 0.3284], ["Ru", "2h", 0.5, 0.5, 0.1693], ["Pt", "1d", 0.5, 0.5, 0.5]], "relaxed_in": "r²SCAN", "starting_structure": "a calculated one from the Alexandria database"}, "values": {"sites": {"Ru": {"isomer_shift_mm_per_s": -0.2, "quadrupole_coupling_mm_per_s": 0.07, "Vzz_1e21_V_per_m2": 0.95, "asymmetry": 0, "Vzz_axis": "along c"}}}, "ground_state": {"method": "r²SCAN", "program": "dft", "energy_above_hull_meV_per_atom": 4, "magnetic_order": "none"}, "notes_on_the_results": {"notes": ["At Ru, a coarser mesh of k-points changes the quadrupole coupling by 0.01 mm/s.", "By Löwdin's projections, Ru's d orbitals hold 7.56 electrons, and dxy + dx²−y² − (dxz + dyz)/2 − dz² is 0.00, with z along the axis of Vzz. These counts move charge from anions to cations, so they compare only between sites with like neighbours, and to about 0.03 electron. A positive imbalance makes Vzz more positive, but uneven p orbitals, which aren't counted, often outweigh it."]}, "run_times": {"this_property": ["r²SCAN single point with electric field gradients (6 atoms, 3,240 k-points): 12 s on 16 vCPUs (AMD EPYC).", "r²SCAN single point with electric field gradients (6 atoms, 1,568 k-points): 18 s on 4 vCPUs (AMD EPYC).", "r²SCAN single point (6 atoms, 726 k-points): 14 s on 4 vCPUs (AMD EPYC).", "Together these used 5.3 vCPU-minutes."]}}